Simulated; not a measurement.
{"property": "adsorption energy", "adsorbate": "Ru(chd)(CO)3", "adsorbate_name": "tricarbonyl(1,3-cyclohexadiene)ruthenium", "adsorbate_formula": "C9H8O3Ru", "surface": "bare Ru(0001)", "series": ["Adsorption of compounds of Ru on bare Ru(0001), changing the ligands", "Adsorption of Ru(chd)(CO)3 on the close-packed faces of bare metals, changing the metal", "Adsorption of Ru(chd)(CO)3 on the metals, nitrides and oxides that meet in selective deposition, changing the surface", "Adsorption of Ru(chd)(CO)3 on Ru(0001), changing how the surface is ended"], "definition": "The energy of the slab with one adsorbate, less those of the relaxed clean slab and the free adsorbate, so that a negative one means binding. It has no zero-point, thermal or spin–orbit term.", "method": "Plane-wave PAW DFT, with a dipole correction and Gaussian smearing of 0.2 eV, extrapolated to none. r²SCAN+rVV10 relaxed the slabs at a cutoff of 570 eV with a shifted 2×2 mesh, and their energies are single points with a shifted 3×3 mesh. rev-vdW-DF2 and vdW-DF2 each relaxed the lowest structure and its references again, with no search of its own (so a looser form may be lower in it) and with the slab scaled to its own lattice, at 510 eV (570 for vdW-DF2). The free adsorbate is in a box, at Γ with 0.01 eV of smearing, relaxed from a conformer that the learned potential OrbMol chose. The DFT code's cutoffs are the middle of a smooth edge, and its single points have its search for lower electronic states. The slab's runs have no spin, and that with the adsorbate was tested for a magnetic state.", "slab": "The slab was cut from the bulk crystal, with 4 atomic layers. The lowest 2 are held at the bulk's places. Its cell has 64 Ru, and one adsorbate on one side, which is 0.99 per nm².", "search": "The learned potential PET-MAD with D3 and another learned potential proposed poses from 240 starts and 48 further moves. DFT took a few steps in 17 trials, and went on to relax 5. The search was for the whole molecule, and didn't look for its reactions, whose products may lie much lower. A further search with PET-MAD, from 80 more starts, let the molecule's ligands slip on its metal, and DFT's trials include its best whole poses. Starts were put in contact, so a barrier may lie between the gas and a structure here.", "known_errors": "Against 16 measured energies of NH₃ and small organic molecules on Cu, Ag, Au and Pt, r²SCAN+rVV10 failed our check. It missed them by 0.22 eV on average (31% of their mean), always binding too strongly, and changes between like cases by 0.22 eV (42%). The other methods' errors in the energies were 11% in rev-vdW-DF2, 34% in vdW-DF2 and 55% in RPBE (4 cases). None of those adsorbates had Ru. Against the RPA on its own structures, on Cu, Ru, Mo and TiN, r²SCAN+rVV10 bound molecules more strongly by 0.42 eV on average (44%, in 38 cases), and atoms and radicals by 0.45 eV (12%, in 17). rev-vdW-DF2 did so by 21% and 13%. In 70 random cases, two searches that were at least as thorough as this one differed by over 0.05 eV in five (by up to 1.2 eV, or about 50%), and in a sixth only one of them found a minimum with the molecule whole. So a lower structure is missed in a few per cent or more. In 25 cases, 1.3 to 2 times the area moved the energy by 0.02 eV on average (1%), and 0.19 at most. On ten metallic faces two more held layers moved CO's and O's energies by 0.06 eV on average (2%), and by 0.13 at most.", "adsorption_energy_eV": {"r²SCAN+rVV10": -4.23, "rev-vdW-DF2": -3.69, "vdW-DF2": -1.42}, "agreement": "The 3 functionals agree on the sign. They span 2.81 eV, or 66% of r²SCAN+rVV10's value.", "lower_product_from_another_start": {"about": "So in r²SCAN+rVV10 the whole adsorbate is at best metastable. The barrier to this wasn't calculated and may be high, and other products may lie lower.", "binding": "It is split into C8H8O2Ru (bonded to the surface's Ru) and CO (bonded to the surface's Ru). Within the adsorbate 1 Ru–C bond opened.", "energy_from_the_same_zero_eV": {"r²SCAN+rVV10": -4.82, "rev-vdW-DF2": -4.3, "vdW-DF2": -2.14}}, "log10_of_the_desorption_rate_per_s": {"about": "Only an estimate, which takes the binding energy for the barrier. Its prefactor of 1e16 per second is assumed, and could be off by two or three powers of ten. Each 0.1 eV of error in the energy is about another, and r²SCAN+rVV10 mostly binds too strongly, so the true rate is probably higher, and may lie outside the range. A reaction may come first.", "150 °C": {"r²SCAN+rVV10": -34, "range_over_the_functionals": [-34, -1]}, "300 °C": {"r²SCAN+rVV10": -21, "range_over_the_functionals": [-21, 4]}}, "in_r²SCAN+rVV10": {"geometry": {"about": "A bond here is a distance within 0.4 Å of the sum of two covalent radii, or 0.3 Å with H.", "binding": "Its Ru is bonded to 2 Ru of the surface; 3 of its C are each bonded to 3 Ru of the surface; 3 of its O are each bonded to 1 Ru of the surface.", "bonds_to_the_surface": {"adsorbate Ru (which had bonds to 7 C) to surface Ru": {"ang": [2.76, 2.77], "bond_index_ICOBI": [0.19, 0.19]}, "adsorbate C (which had bonds to 1 O and 1 Ru) to surface Ru": {"ang": [2.13, 2.13, 2.16, 2.19, 2.2, 2.24, 2.25, 2.31, 2.35], "bond_index_ICOBI": [0.35, 0.34, 0.32, 0.43, 0.42, 0.38, 0.36, 0.32, 0.3]}, "adsorbate O (which had bonds to 1 C) to surface Ru": {"ang": [2.13, 2.13, 2.14], "bond_index_ICOBI": [0.3, 0.3, 0.3]}}, "height_of_its_lowest_C_over_the_outermost_Ru_ang": 1.59, "its_most_changed_bonds_free_and_adsorbed_ang": {"C–O": [[1.146, 1.251], [1.146, 1.249], [1.146, 1.243]], "Ru–C": [[1.914, 1.996], [1.914, 1.993], [1.907, 1.954], [2.223, 2.245]], "C–C": [[1.434, 1.422], [1.433, 1.423], [1.514, 1.506], [1.514, 1.507]]}, "largest_move_in_the_slab_but_for_H_ang": {"Ru": 0.22}, "shortest_distance_to_its_periodic_images_ang": 5.62}, "parts_of_the_energy_eV": {"straining_the_slab": 0.69, "straining_the_adsorbate": 2.86, "between_its_periodic_images_without_the_slab": 0.01, "joining_the_two_in_those_shapes": -7.79}, "rVV10's_term_within_the_whole_eV": -1.09, "bader_charges_e": {"net_on_the_adsorbate's_atoms": -1.49, "at_its_closest_bonds_before_and_after": {"adsorbate Ru (which had bonds to 7 C)": [0.85, 0.77], "adsorbate O (which had bonds to 1 C)": [-1.19, -1.15], "adsorbate C (which had bonds to 1 O and 1 Ru)": [0.99, 0.39], "surface Ru": [-0.06, 0.14]}}, "dipole_of_the_free_adsorbate_debye": 3.11, "work_function_clean_and_covered_eV": [5.15, 4.18], "d_band_centre_of_the_clean_site_from_the_fermi_level_eV": {"Ru": -1.59}, "other_relaxed_structures": [{"binding": "1 of its C is bonded to 1 Ru of the surface; its Ru is bonded to 1 Ru of the surface; 2 of its C are each bonded to 3 Ru of the surface; 2 of its O are each bonded to 1 Ru of the surface.", "closest_bonds": ["adsorbate C (which had bonds to 1 O and 1 Ru) to surface Ru, 1.93 Å", "adsorbate Ru (which had bonds to 7 C) to surface Ru, 2.66 Å"], "energy_from_the_same_zero_eV": -4.13}], "structure": {"about": "In Å, from the slab's nearest atom, with z along the outward normal.", "cell_ang": [[10.788, 0.0, 0.0], [-5.394, 9.343, 0.0], [0.0, 0.0, 27.0]], "adsorbate": ["Ru -2.77 1.57 2.44", "C -4.71 1.25 4.84", "C -3.90 -0.05 4.83", "C -2.56 0.15 4.17", "C -1.81 1.34 4.38", "C -2.57 2.54 4.38", "C -3.96 2.36 4.16", "H -4.94 1.56 5.87", "H -5.67 1.10 4.34", "H -3.72 -0.41 5.86", "H -4.44 -0.84 4.31", "H -1.99 -0.75 3.94", "H -0.73 1.35 4.40", "H -2.09 3.51 4.39", "H -4.54 3.26 3.92", "C -4.30 0.60 1.70", "O -5.31 0.03 2.13", "C -1.14 0.75 1.63", "O -0.17 0.14 2.13", "C -2.73 3.39 1.62", "O -2.77 4.53 2.12"], "nearest_atoms_of_the_slab": ["Ru 0.00 0.00 0.00", "Ru -5.50 0.00 0.00", "Ru -2.75 4.78 0.00", "Ru -1.34 2.41 0.22", "Ru -2.76 -0.02 0.18", "Ru -4.14 2.39 0.18", "Ru 1.33 2.40 0.00", "Ru -4.09 -2.34 0.00", "Ru -0.02 4.72 0.00", "Ru -5.48 4.72 -0.01", "Ru -1.41 -2.34 -0.01", "Ru -6.80 -2.30 -0.02", "Ru -6.81 2.39 0.00", "Ru 2.65 0.04 -0.02", "Ru -4.10 7.04 -0.02", "Ru -2.74 3.12 -2.03", "Ru -1.42 0.83 -2.04", "Ru -4.07 0.83 -2.03"]}}, "as_the_other_functionals_relaxed_it": {"rev-vdW-DF2": {"lattice_longer_by_percent": 0.5, "bond_from_its_Ru_to_Ru_ang": 2.77}, "vdW-DF2": {"lattice_longer_by_percent": 3.6, "binding": "3 of its C are each bonded to 2 Ru of the surface; 3 of its O are each bonded to 1 Ru of the surface.", "bond_from_its_C_to_Ru_ang": 2.06}}, "orbital_levels_from_the_vacuum_eV": {"about": "An empty level within 1.2 eV of the vacuum is left out.", "r²SCAN+rVV10": {"free_adsorbate": {"highest_filled": -5.76, "lowest_empty": -1.55}}}, "runs_below": "They are those on the slab with its adsorbate, and any that ran out of memory. The references' had like inputs, and are left out with their warnings. The first steps were stopped after six on purpose, which the DFT code can call a failure.", "run_times": ["relaxations with a learned potential, and not DFT (85 atoms): 38 s on one shared H100.", "search for poses with the learned potential PET-MAD-S 1.6.0 and D3, 2 runs (85 atoms): 1,111 to 1,432 s each on 16 vCPUs (AMD EPYC).", "r²SCAN+rVV10 first steps from several poses in the DFT code, 5 runs (85 atoms): 515 to 1,065 s each on 8 vCPUs (AMD EPYC).", "r²SCAN+rVV10 relaxation, 5 runs (85 atoms): 205 to 877 s each on 8 vCPUs (AMD EPYC).", "r²SCAN+rVV10 single point (85 atoms): 1,276 s on 16 vCPUs (AMD EPYC).", "r²SCAN+rVV10 single point, 2 runs (85 atoms): 396 to 432 s each on 8 vCPUs (AMD EPYC).", "rev-vdW-DF2 relaxation, 2 runs (85 atoms): 335 to 543 s each on 8 vCPUs (AMD EPYC).", "rev-vdW-DF2 single point, 2 runs (85 atoms): 99 to 110 s each on 8 vCPUs (AMD EPYC).", "vdW-DF2 relaxation, 2 runs (85 atoms): 779 to 1,033 s each on 8 vCPUs (AMD EPYC).", "vdW-DF2 single point, 2 runs (85 atoms): 137 to 138 s each on 8 vCPUs (AMD EPYC)."]}